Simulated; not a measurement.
{"film": "amorphous TiSi₂O₆", "guest": "Rh", "charge": "0", "method": "Plane-wave PAW DFT in our DFT code, at Γ, in fixed periodic cells with one added atom of the guest. Many starts were proposed by a learned potential, and r²SCAN found every structure here, with a cutoff of 330 eV, coarse grids and a held total spin. Energies are single points at those structures, with a free spin and the program's search for lower electronic states, in r²SCAN, r²SCAN+rVV10 and PBEsol at 570 eV, and in HSE06 and DD-PBE0 at 510 eV. (The cutoffs are smooth, and the program's warnings quote their upper ends, 10% higher.) Another method may prefer another site, spin or path than r²SCAN's. DD-PBE0 is PBE0 with 1/ε∞ of exact exchange, here 0.37. A full shell with a wide gap was tested for a magnetic state only in r²SCAN. There is no spin–orbit coupling, and no thermal or zero-point term. A cell's highest filled and lowest empty Kohn–Sham levels are given where they lie at the guest, shifted for its images, which can put them outside the gap.", "cells": "The film is modelled by 5 periodic cells, with no surface, which were chosen from 8 for a low energy and a wide gap. They were quenched from the melt, with springs to keep hot anions from pairing: 3 by the learned potential NEP89, under 1 GPa, at a median of about 10 K/ps and 2 by the learned potential PET-MAD-S 1.6 at a median of about 300 K/ps. The learned potential PET-MAD-S 1.6 then annealed each briefly and kept whichever of 210 or more local disturbances lowered it, and r²SCAN+rVV10 relaxed it to zero stress. This record uses 2 of them.", "check_against_measurements": "This film and charge haven't been checked. In the method's main check, which it missed, singly charged ions' barriers in SiO₂ and As₂Se₃ were about a quarter too low. Six looser comparisons were from 56% too low to 31% too high, and four disputed or doubtful measurements were missed by factors of 2 to 9.", "known_errors": "Cells' barriers scatter by a median 21% of their mean. A missed chain leaves a barrier too high, and a missed site too low. Searched twice as hard from another seed, 11 barriers under 2.8 eV moved by a mean of 7% (37% at worst). Higher ones are usually too high: 11 moved by a mean of 12% (39% at worst), mostly downwards. The RPA, at r²SCAN's structures, differed from 113 full shells' barriers by a mean of 4%, and VASP's r²SCAN from 14 barriers by 1%. In cells four times as large, 9 barriers at charge +1 moved by a mean of 1.4%, and 3 other saddles weren't found again. Real films have rarer and deeper traps, and other defects, than a few small cells do.", "film_alone": {"atoms_in_a_cell": {"O": 72, "Si": 24, "Ti": 12}, "density_g_per_cm3": 2.47, "r²SCAN_permittivity_at_Γ_as_a_median_of_three_cells": {"static": 5.7, "optical": 2.7}, "gap_at_Γ_eV": {"r²SCAN": 3.78, "r²SCAN+rVV10": 3.78, "PBEsol": 3.38, "HSE06": 5.08, "DD-PBE0": 7.1}}, "definitions": "A cell's barrier is the highest top on the lowest chain of hops found that takes the guest from its lowest site to a site at least 10 Å away, and counts from the lowest site. The search, in r²SCAN, pulled the guest from the low sites in many directions, ran elastic bands between some of them, converged the saddles that mattered, and relaxed to both sides of each. The other methods were run only at the first site and r²SCAN's one or two highest tops, so they can miss their own highest. It's that atom's own barrier, with no field and no other defect. The charge is the whole cell's, and the barrier has no correction for its images. The film's strain energy is that of its atoms as they stand, with the guest taken away, over the untouched film. Its lasting change compares the last site with the first, each emptied and relaxed. Two of the film's atoms count as bonded up to 0.33 Å over their covalent radii's sum, unless both are Si, Ge, B or P and they share two or more N, O or C neighbours. A bond is listed as broken or made only if their distance also changes by over 0.5 Å, and a metal's contacts with metals, Si or Ge aren't listed.", "this_charge's_mean_energy_over_the_stablest_at_mid-gap_eV": {"r²SCAN": 0.77, "HSE06": 1.08}, "mean_barrier_eV": {"r²SCAN": 1.06, "r²SCAN+rVV10": 1.04, "PBEsol": 1.17, "HSE06": 1.22, "DD-PBE0": 1.27}, "methods_spread_percent_of_r²SCAN's": 22, "methods_agree_on_the_cells'_order": true, "rates": {"about": "log₁₀ of the rate a second of such a move, from each method's mean barrier, with an assumed prefactor of 10¹³ a second, no field, and the film and the charge unchanged. An error of 0.2 eV is 1.5 powers of ten at 400 °C.", "100 °C": {"r²SCAN": -1.3, "r²SCAN+rVV10": -1.0, "PBEsol": -2.8, "HSE06": -3.5, "DD-PBE0": -4.2, "r²SCAN's_slowest_and_fastest_cells": [-1.4, -1.3]}, "400 °C": {"r²SCAN": 5.1, "r²SCAN+rVV10": 5.2, "PBEsol": 4.2, "HSE06": 3.9, "DD-PBE0": 3.5, "r²SCAN's_slowest_and_fastest_cells": [5.0, 5.1]}}, "by_cell": {"cell 1": {"search": "504 pulls and 24 bands met 186 sites and 63 converged saddles, in 15,401 force calls, of which the last 3,944 gained little or nothing.", "barrier_eV": {"r²SCAN": 1.07, "r²SCAN+rVV10": 1.06, "PBEsol": 1.33, "HSE06": 1.2, "DD-PBE0": 1.26}, "r²SCAN": {"lowest_site": {"film's_bonds_changed": {"made": {"Ti–O": 1}}, "neighbours_Å": "O 2.05, O 2.08, O 2.23, Ti 2.51, Ti 2.51", "guest's_Bader_charge_e": 0.39, "cell's_moment_μB": 1.0, "guest's_Hirshfeld_moment_μB": 0.89, "highest_filled_level": {"over_the_film's_valence_edge_eV": 2.05, "share_on_the_guest": 0.81}, "film's_strain_energy_eV": 0.65, "atoms_within_3.6_Å_of_the_guest_xyz": "O -0.10 1.23 -1.64; O 0.26 -1.57 1.34; O -2.21 -0.20 0.17; Ti 0.67 -2.39 -0.39; Ti -1.93 1.01 -1.24; O 2.38 -1.81 -0.48; O -1.60 -2.61 -0.71; Si -2.69 -1.75 0.15; O -2.11 2.51 -0.20; O -0.43 2.89 1.81; Ti 1.14 1.66 -2.91; Si 0.67 -2.04 2.85"}, "highest_top": {"distance_from_the_lowest_site_Å": 7.0, "film's_bonds_changed_since_then": {"broken": {"Si–O": 1, "Ti–O": 2}, "made": {"Ti–O": 1}}, "neighbours_Å": "O 2.03, O 2.29, Ti 2.43, O 2.60", "guest's_Bader_charge_e": 0.36, "cell's_moment_μB": 1.0, "guest's_Hirshfeld_moment_μB": 1.03, "highest_filled_level": {"over_the_film's_valence_edge_eV": 2.39, "share_on_the_guest": 0.76}, "lowest_empty_level": {"over_the_film's_valence_edge_eV": 3.6, "share_on_the_guest": 0.43}, "film's_strain_energy_eV": 0.98, "atoms_within_3.6_Å_of_the_guest_xyz": "O -0.12 2.02 0.09; O 0.19 -1.74 1.46; Ti 1.52 1.62 0.98; O 1.40 -1.90 -1.09; O 2.25 0.04 1.60; O -2.11 -1.78 0.25; Si 1.75 -1.43 1.98; Si -0.97 -2.75 0.87; Ti 0.44 2.75 -1.54; O 2.24 2.39 -0.75; O -3.07 0.19 1.69"}, "hops": [{"top_eV": 0.92, "neighbours_at_the_top_Å": "O 2.03, O 2.19, O 2.51", "next_site_eV": 0.32, "neighbours_there_Å": "O 2.10, O 2.10, O 2.19, Ti 2.57, Ti 3.21", "guest_moves_Å": 3.4, "film's_largest_move_Å": 1.2, "lesser_sites_passed": 5}, {"top_eV": 1.04, "neighbours_at_the_top_Å": "O 2.12, O 2.21, Ti 2.35, O 2.44, O 2.60, O 2.67", "next_site_eV": 0.7, "neighbours_there_Å": "O 2.11, O 2.15, O 2.27, O 2.35, Ti 2.51", "guest_moves_Å": 2.1, "film's_largest_move_Å": 0.6, "lesser_sites_passed": 1}, {"top_eV": 0.98, "neighbours_at_the_top_Å": "O 2.09, O 2.20, Ti 2.26, O 2.26, O 2.41", "next_site_eV": 0.36, "neighbours_there_Å": "O 2.05, O 2.16, O 2.27, Ti 2.33", "guest_moves_Å": 1.7, "film's_largest_move_Å": 1.5, "lesser_sites_passed": 1}, {"top_eV": 0.9, "neighbours_at_the_top_Å": "O 1.99, O 2.13", "next_site_eV": 0.11, "neighbours_there_Å": "O 2.07, O 2.23, O 2.49, O 2.51", "guest_moves_Å": 2.6, "film's_largest_move_Å": 1.6, "lesser_sites_passed": 2}, {"top_eV": 1.07, "neighbours_at_the_top_Å": "O 2.03, O 2.29, Ti 2.43, O 2.60", "next_site_eV": 0.26, "neighbours_there_Å": "O 2.05, O 2.09, O 2.31", "guest_moves_Å": 4.9, "film's_largest_move_Å": 0.4, "lesser_sites_passed": 3}, {"top_eV": 0.96, "neighbours_at_the_top_Å": "O 2.08, O 2.23, O 2.48, O 2.50, Ti 2.51", "next_site_eV": 0.58, "neighbours_there_Å": "O 2.03, O 2.05, O 2.47, Ti 2.49", "guest_moves_Å": 2.2, "film's_largest_move_Å": 0.2}], "film's_bonds_changed_at_the_end": {"broken": {"Si–O": 1, "Ti–O": 2}, "made": {"Ti–O": 1}}, "lasting_change_in_the_film_eV": -0.02}}, "cell 2": {"search": "195 pulls and 15 bands met 105 sites and 27 converged saddles, in 7,540 force calls, of which the last 4,332 gained little or nothing.", "barrier_eV": {"r²SCAN": 1.06, "r²SCAN+rVV10": 1.02, "PBEsol": 1.0, "HSE06": 1.24, "DD-PBE0": 1.28}, "r²SCAN": {"lowest_site": {"film's_bonds_changed": "none", "neighbours_Å": "O 2.08, O 2.19, O 2.20, Ti 2.44", "guest's_Bader_charge_e": 0.3, "cell's_moment_μB": 1.0, "guest's_Hirshfeld_moment_μB": 0.87, "highest_filled_level": {"over_the_film's_valence_edge_eV": 2.1, "share_on_the_guest": 0.85}, "film's_strain_energy_eV": 0.96, "atoms_within_3.6_Å_of_the_guest_xyz": "O -0.39 -0.80 1.88; O 0.06 0.80 -2.03; O -0.16 2.02 0.87; Ti -1.91 1.50 0.28; Ti -1.64 -1.94 0.99; O -2.55 1.05 -1.39; Si -1.51 1.00 -2.59; O -0.65 -3.26 0.23; Si 0.39 -0.49 3.28; O -2.86 0.77 1.70; Si 1.35 1.11 -3.04; O -3.14 -1.60 -0.01"}, "highest_top": {"distance_from_the_lowest_site_Å": 3.6, "film's_bonds_changed_since_then": {"made": {"Ti–O": 3}}, "neighbours_Å": "O 2.03, O 2.15, Ti 2.46, O 2.58", "guest's_Bader_charge_e": 0.35, "cell's_moment_μB": 1.0, "guest's_Hirshfeld_moment_μB": 0.96, "highest_filled_level": {"over_the_film's_valence_edge_eV": 2.6, "share_on_the_guest": 0.81}, "film's_strain_energy_eV": 1.2, "atoms_within_3.6_Å_of_the_guest_xyz": "O 0.17 -1.45 1.42; O 1.42 1.62 0.03; Ti -1.48 -0.43 1.92; O -0.31 -1.26 -2.23; O -1.95 1.60 -1.11; O 1.70 0.34 -2.19; Si 2.26 1.58 -1.33; O -2.47 1.06 1.49; Ti 1.44 2.03 1.83; O 0.03 1.20 2.93; Si 1.28 -1.12 -2.68; Ti 1.70 -1.49 2.35; Si -2.56 2.16 0.33; O -2.63 -1.74 1.30"}, "hops": [{"top_eV": 0.93, "neighbours_at_the_top_Å": "O 2.29, O 2.30, Ti 2.33, O 2.41, Ti 3.38", "next_site_eV": 0.72, "neighbours_there_Å": "O 2.12, O 2.30, Ti 2.43, O 2.66", "guest_moves_Å": 1.8, "film's_largest_move_Å": 0.4}, {"top_eV": 1.03, "neighbours_at_the_top_Å": "O 2.01, O 2.12, Ti 2.51", "next_site_eV": 0.42, "neighbours_there_Å": "O 2.01, O 2.06, O 2.45, O 2.47, Ti 2.50, Ti 2.50", "guest_moves_Å": 2.9, "film's_largest_move_Å": 0.9, "lesser_sites_passed": 4}, {"top_eV": 1.06, "neighbours_at_the_top_Å": "O 2.03, O 2.15, Ti 2.46, O 2.58", "next_site_eV": 0.27, "neighbours_there_Å": "O 2.04, O 2.09, Ti 2.34, O 2.67, Ti 3.40", "guest_moves_Å": 2.9, "film's_largest_move_Å": 0.6, "lesser_sites_passed": 1}, {"top_eV": 0.91, "neighbours_at_the_top_Å": "Ti 2.31, O 2.33, O 2.34, O 2.48", "next_site_eV": 0.34, "neighbours_there_Å": "O 1.99, O 2.16, Ti 2.31, O 2.61", "guest_moves_Å": 2.2, "film's_largest_move_Å": 0.5, "lesser_sites_passed": 1}, {"top_eV": 0.84, "top_is": "the highest point of a pull or a band, as no saddle converged", "neighbours_at_the_top_Å": "O 1.96, O 2.22, O 2.59", "next_site_eV": 0.46, "neighbours_there_Å": "O 2.13, O 2.23, O 2.24, Ti 2.46", "guest_moves_Å": 2.2, "film's_largest_move_Å": 1.0, "lesser_sites_passed": 1}, {"top_eV": 1.0, "neighbours_at_the_top_Å": "O 2.14, Ti 2.31, O 2.56, O 2.62", "next_site_eV": 0.55, "neighbours_there_Å": "O 2.01, O 2.31, O 2.44, Ti 2.52, O 2.60", "guest_moves_Å": 3.0, "film's_largest_move_Å": 0.5, "lesser_sites_passed": 2}], "film's_bonds_changed_at_the_end": "none", "lasting_change_in_the_film_eV": 0.0}}}, "run_times": ["further relaxations at one charge, in r²SCAN at the searches' cutoff, in our DFT code, 2 runs (109 atoms): 172 to 179 s each on one H100.", "a stretch of the search for hops, in r²SCAN at the searches' cutoff, in our DFT code, 3 runs (109 atoms): 1,313 to 2,990 s each on one H100.", "bands that could complete a lower chain, in r²SCAN at the searches' cutoff, in our DFT code, 3 runs (109 atoms): 85 to 151 s each on one H100.", "single points in r²SCAN, with the search for lower states, in our DFT code, 7 runs (108 to 109 atoms): 221 to 805 s each on 8 vCPUs (AMD EPYC 9755).", "single points in r²SCAN, then r²SCAN+rVV10, then PBEsol, with the search for lower states, in our DFT code, 6 runs (109 atoms): 183 to 301 s each on 8 vCPUs (AMD EPYC 9755).", "single points in HSE06, then DD-PBE0, with the search for lower states, in our DFT code, 6 runs (109 atoms): 30 to 40 s each on one H100.", "relaxations of the film with the guest taken out, in r²SCAN at the searches' cutoff, in our DFT code, 2 runs (108 atoms): 157 to 217 s each on 4 vCPUs (AMD EPYC 9755)."]}